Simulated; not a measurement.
{"material": "amorphous Al₂Si₂O₇ on GaAs", "family": "amorphous oxides melted in DFT on cubic channels", "design": {"channel": "GaAs", "host": "Al", "guest": "Si", "share": 0.5, "nitrogen": 0}, "what": "one periodic stack of amorphous Al₂Si₂O₇ and GaAs(001), with two interfaces", "formula": "Al28Ga48As40O110Si28", "method": "A stack is periodic, with two abrupt interfaces on GaAs(001), and has no native oxide, interlayer, hydrogen or fixed charge. Both of the channel's faces end in Ga. The insulator has just enough extra anions to take the electrons of the faces' cut bonds. The insulator was first melted and quenched between the faces by the learned potential PET-MAD. It was melted again by Langevin dynamics in r²SCAN (420 eV, Γ point, steps of 3 fs, every mass set to 25 u), for 3.6 ps at 4500 K, and cooled over 8.1 ps. The channel was held as the potential had left it, and its outer three planes were freed below 1100 K. Then r²SCAN relaxed it for up to about eight steps at one k-point, with the channel's inner planes held, and lined up the two sides by the potentials at their atoms. The insulator's edges are medians over 6 cells of the glass alone, which PET-MAD quenched and r²SCAN relaxed. They are from PBE0 with 1/ε∞ of exact exchange, in one snapshot of PET-MAD's zero-point and 300 K vibrations. The channel's edges are HSE06's at r²SCAN's lattice, with the valence edge raised as spin–orbit coupling raises r²SCAN's. The code is our DFT code, but for the channel's lattice and spin–orbit shift and the glass's ε∞, which are VASP's.", "check_against_measurements": {"summary": "This method failed its check, on eight pairs whose measured values were already known, all by internal photoemission in one group. The insulator's conduction edge over the channel's valence edge was 0.46 eV off about its mean miss (root mean square), where 0.35 was asked. The same stacks gave about 0.6 without the DFT melt, and one value for every pair would give 0.22. The edge lay 0.4 eV too low on silicon, on average, with ZrO₂'s 0.9 eV too low, and 0.4 eV too high on Ge and GaAs. Barriers for holes weren't scored. The channel's gap, which the barrier for electrons subtracts, is unchecked, as are the density, the permittivity and the bonds.", "properties": {}}, "caveats": ["The channel's faces keep much of the shape that the potential gave them. In trials, about three quarters of silicon's bonds to the insulator outlasted the DFT melt, and a third of Ge's and GaAs's. A silica-rich glass may melt only in part, as half or more of a silica layer's bonds outlasted it too.", "A stack has a gap if r²SCAN gives it over 0.3 eV at its one k-point. The others are averaged in, and the mean is unsound if they are the majority.", "By our own rule, a cell is partly crystallised if its cations' strongest Bragg peak is over half a perfect crystal's. Glassy ones have 0.15 to 0.4 of it, and some lie between.", "The hybrid's gaps of these glasses can miss those of real films by about 2 eV either way. Silica's is 9.9 eV against a measured 8.9 (Afanas'ev and Stesmans, 2000)."], "against_photoemission": "This very pair wasn't compared. In the check's Al₂O₃ on GaAs, the insulator's conduction edge over the channel's valence edge is 0.31 eV above one group's measured value, and the barrier for holes is 0.88 eV above what follows from that group's gap of the insulator. In the check's AlLaO₃ on GaAs, without the DFT melt, the insulator's conduction edge over the channel's valence edge is 0.48 eV above one group's measured value, and the barrier for holes is 0.13 eV below what follows from that group's gap of the insulator. This design may miss by another amount.", "this_stack": {"electron_barrier_ev": 3.034, "hole_barrier_ev": 4.29, "r2scan_gap_at_one_k_point_ev": 1.715}, "mean_of_all_stacks": {"electron_barrier_ev": 3.251, "hole_barrier_ev": 4.072, "percent_with_a_gap": 100.0}, "partly_crystallised": false, "strongest_bragg_peak_of_the_cations": 0.176, "mean_atom_of_the_channel_faces": {"bonds_to_insulator_anions": 1.938, "bonds_to_insulator_cations": 0.375, "bonds_along_the_face": 0.0, "share_with_under_four_bonds": 0.062}, "largest_force_left_ev_angstrom": 0.132, "without_the_dft_melt": {"electron_barrier_ev": 3.65, "hole_barrier_ev": 3.673}, "share_of_face_bonds_that_outlasted_the_dft_melt": 0.58, "share_of_insulator_bonds_that_outlasted_it": 0.29, "oxygen_oxygen_bonds": 0, "structure_from_learned_potential": {"lattice_angstrom": [[11.336, 0.0, 0.0], [0.0, 11.336, 0.0], [0.0, 0.0, 33.428]], "sites_fractional": [["Ga", 0.0531, 0.0337, 0.423], ["Ga", 0.2687, 0.2496, 0.4223], ["Ga", 0.0152, 0.5297, 0.4282], ["Ga", 0.2446, 0.7402, 0.4231], ["Ga", 0.5107, 0.011, 0.4219], ["Ga", 0.7319, 0.2232, 0.4251], ["Ga", 0.4736, 0.4429, 0.4197], ["Ga", 0.7829, 0.811, 0.4288], ["As", 0.1288, 0.3828, 0.3864], ["As", 0.3824, 0.1262, 0.3775], ["As", 0.1355, 0.8778, 0.3806], ["As", 0.3838, 0.6182, 0.3857], ["As", 0.6372, 0.372, 0.3809], ["As", 0.8887, 0.1299, 0.3845], ["As", 0.6339, 0.8832, 0.3822], ["As", 0.8838, 0.6491, 0.3851], ["Ga", 0.005, 0.2586, 0.3408], ["Ga", 0.255, 0.0035, 0.3376], ["Ga", 0.0025, 0.7552, 0.3385], ["Ga", 0.2503, 0.5003, 0.3405], ["Ga", 0.5055, 0.2541, 0.3375], ["Ga", 0.7587, 0.0054, 0.3398], ["Ga", 0.5083, 0.7519, 0.3409], ["Ga", 0.7598, 0.5147, 0.3416], ["As", 0.125, 0.125, 0.2967], ["As", 0.375, 0.375, 0.2967], ["As", 0.125, 0.625, 0.2967], ["As", 0.375, 0.875, 0.2967], ["As", 0.625, 0.125, 0.2967], ["As", 0.875, 0.375, 0.2967], ["As", 0.625, 0.625, 0.2967], ["As", 0.875, 0.875, 0.2967], ["Ga", 0.0, 0.0, 0.2544], ["Ga", 0.25, 0.25, 0.2544], ["Ga", 0.0, 0.5, 0.2544], ["Ga", 0.25, 0.75, 0.2544], ["Ga", 0.5, 0.0, 0.2544], ["Ga", 0.75, 0.25, 0.2544], ["Ga", 0.5, 0.5, 0.2544], ["Ga", 0.75, 0.75, 0.2544], ["As", 0.125, 0.375, 0.212], ["As", 0.375, 0.125, 0.212], ["As", 0.125, 0.875, 0.212], ["As", 0.375, 0.625, 0.212], ["As", 0.625, 0.375, 0.212], ["As", 0.875, 0.125, 0.212], ["As", 0.625, 0.875, 0.212], ["As", 0.875, 0.625, 0.212], ["Ga", 0.0, 0.25, 0.1696], ["Ga", 0.25, 0.0, 0.1696], ["Ga", 0.0, 0.75, 0.1696], ["Ga", 0.25, 0.5, 0.1696], ["Ga", 0.5, 0.25, 0.1696], ["Ga", 0.75, 0.0, 0.1696], ["Ga", 0.5, 0.75, 0.1696], ["Ga", 0.75, 0.5, 0.1696], ["As", 0.125, 0.125, 0.1272], ["As", 0.375, 0.375, 0.1272], ["As", 0.125, 0.625, 0.1272], ["As", 0.375, 0.875, 0.1272], ["As", 0.625, 0.125, 0.1272], ["As", 0.875, 0.375, 0.1272], ["As", 0.625, 0.625, 0.1272], ["As", 0.875, 0.875, 0.1272], ["Ga", 0.0025, 0.0001, 0.083], ["Ga", 0.2411, 0.2583, 0.0869], ["Ga", 0.0027, 0.5051, 0.0835], ["Ga", 0.2462, 0.7501, 0.0835], ["Ga", 0.4994, 0.0048, 0.0873], ["Ga", 0.7464, 0.2509, 0.0847], ["Ga", 0.5054, 0.4995, 0.0833], ["Ga", 0.7548, 0.7449, 0.0867], ["As", 0.1258, 0.3804, 0.0424], ["As", 0.3738, 0.1394, 0.0469], ["As", 0.1123, 0.8652, 0.0366], ["As", 0.3823, 0.6315, 0.0439], ["As", 0.6213, 0.3645, 0.038], ["As", 0.8747, 0.1324, 0.0429], ["As", 0.6275, 0.874, 0.0499], ["As", 0.8742, 0.6339, 0.0377], ["Ga", 0.9996, 0.2569, 0.0001], ["Ga", 0.2833, 0.9733, 0.0161], ["Ga", 0.9237, 0.7865, 0.983], ["Ga", 0.267, 0.4961, 0.0028], ["Ga", 0.4502, 0.2758, 0.9953], ["Ga", 0.7462, 0.9954, 0.0085], ["Ga", 0.5039, 0.7656, 0.0041], ["Ga", 0.7817, 0.4638, 0.0029], ["O", 0.98, 0.7548, 0.5966], ["O", 0.312, 0.0526, 0.5922], ["O", 0.1239, 0.7641, 0.6598], ["O", 0.2141, 0.2161, 0.5224], ["Al", 0.8376, 0.2421, 0.8753], ["Al", 0.9627, 0.1383, 0.5659], ["O", 0.3839, 0.5906, 0.5887], ["Si", 0.3318, 0.8667, 0.8966], ["Al", 0.5862, 0.047, 0.6743], ["O", 0.1794, 0.1323, 0.4462], ["O", 0.7992, 0.6791, 0.5453], ["O", 0.964, 0.3016, 0.9008], ["O", 0.3715, 0.401, 0.9781], ["O", 0.7119, 0.8073, 0.8105], ["Si", 0.1256, 0.493, 0.8961], ["Al", 0.3376, 0.945, 0.775], ["Si", 0.4147, 0.7559, 0.8246], ["O", 0.5668, 0.4054, 0.8436], ["O", 0.6482, 0.5927, 0.8871], ["O", 0.8333, 0.3425, 0.5379], ["Si", 0.9434, 0.6877, 0.9065], ["Al", 0.0548, 0.7686, 0.7068], ["Al", 0.0366, 0.0473, 0.7169], ["Si", 0.767, 0.7938, 0.5172], ["Al", 0.3327, 0.4645, 0.7064], ["Si", 0.4166, 0.6073, 0.6353], ["Al", 0.1651, 0.0908, 0.4987], ["Al", 0.2759, 0.6812, 0.7546], ["Al", 0.6756, 0.5762, 0.5517], ["O", 0.2222, 0.9178, 0.8732], ["Si", 0.2015, 0.3874, 0.8132], ["Al", 0.7654, 0.0045, 0.927], ["O", 0.5682, 0.6836, 0.5513], ["O", 0.4423, 0.2204, 0.8649], ["O", 0.4691, 0.1338, 0.6496], ["Al", 0.1723, 0.047, 0.8525], ["O", 0.346, 0.3844, 0.8176], ["Al", 0.8726, 0.4192, 0.9247], ["O", 0.7478, 0.9034, 0.8902], ["O", 0.8796, 0.1708, 0.6081], ["O", 0.2941, 0.7064, 0.8061], ["O", 0.9393, 0.4218, 0.6333], ["O", 0.6768, 0.4867, 0.5099], ["Si", 0.6514, 0.4852, 0.6398], ["O", 0.4077, 0.3206, 0.4508], ["O", 0.9964, 0.1011, 0.7711], ["Si", 0.9092, 0.983, 0.4938], ["O", 0.9012, 0.3717, 0.9769], ["Si", 0.2585, 0.5571, 0.568], ["Si", 0.6602, 0.6691, 0.7949], ["O", 0.9563, 0.5126, 0.5556], ["Al", 0.505, 0.2158, 0.4813], ["Si", 0.9296, 0.0881, 0.814], ["O", 0.597, 0.2747, 0.5164], ["O", 0.846, 0.956, 0.4502], ["Si", 0.1844, 0.6991, 0.9408], ["O", 0.3204, 0.8312, 0.7367], ["O", 0.9789, 0.5423, 0.9061], ["O", 0.1853, 0.6209, 0.9799], ["Si", 0.7273, 0.9315, 0.7806], ["O", 0.4081, 0.7397, 0.6565], ["O", 0.4475, 0.8852, 0.5393], ["O", 0.159, 0.1572, 0.7247], ["Si", 0.8438, 0.1504, 0.655], ["Al", 0.4917, 0.0153, 0.9559], ["O", 0.1839, 0.4098, 0.702], ["O", 0.8329, 0.7057, 0.9368], ["Si", 0.3999, 0.9659, 0.5035], ["Al", 0.3706, 0.1497, 0.9024], ["O", 0.8487, 0.1967, 0.8262], ["O", 0.0429, 0.7526, 0.9373], ["O", 0.7083, 0.7592, 0.6748], ["Al", 0.6859, 0.6349, 0.9346], ["O", 0.6732, 0.883, 0.5368], ["O", 0.5785, 0.1642, 0.7151], ["O", 0.6954, 0.6741, 0.7488], ["O", 0.223, 0.0287, 0.8011], ["O", 0.1328, 0.6512, 0.7329], ["O", 0.8251, 0.2763, 0.6784], ["O", 0.9491, 0.0836, 0.6783], ["O", 0.2631, 0.6013, 0.5218], ["Si", 0.1128, 0.7515, 0.6125], ["Al", 0.37, 0.8647, 0.6873], ["O", 0.5687, 0.8512, 0.6066], ["Si", 0.173, 0.6748, 0.4937], ["O", 0.907, 0.5173, 0.4659], ["O", 0.5949, 0.1422, 0.4436], ["O", 0.8515, 0.9299, 0.9701], ["Al", 0.1506, 0.1462, 0.7764], ["O", 0.2476, 0.203, 0.6475], ["Al", 0.9398, 0.44, 0.5079], ["O", 0.4254, 0.1047, 0.502], ["O", 0.1462, 0.4552, 0.7768], ["O", 0.1921, 0.6184, 0.901], ["O", 0.9493, 0.4539, 0.7136], ["O", 0.5728, 0.3721, 0.6521], ["O", 0.0858, 0.1769, 0.9646], ["O", 0.4387, 0.1644, 0.9517], ["Si", 0.3286, 0.091, 0.6385], ["O", 0.4212, 0.9175, 0.99], ["O", 0.1402, 0.4487, 0.852], ["O", 0.0895, 0.0465, 0.56], ["O", 0.7875, 0.1444, 0.9102], ["O", 0.887, 0.096, 0.5217], ["O", 0.369, 0.5718, 0.739], ["O", 0.5266, 0.6738, 0.8105], ["O", 0.1636, 0.6249, 0.5957], ["Al", 0.9157, 0.3862, 0.5845], ["O", 0.5205, 0.2407, 0.7903], ["O", 0.0822, 0.388, 0.5002], ["O", 0.2789, 0.805, 0.9379], ["O", 0.6438, 0.0183, 0.9626], ["O", 0.2972, 0.982, 0.667], ["Al", 0.2289, 0.2641, 0.6937], ["O", 0.0473, 0.999, 0.4786], ["O", 0.563, 0.6049, 0.6409], ["O", 0.0531, 0.6981, 0.516], ["O", 0.4119, 0.0624, 0.7533], ["O", 0.1945, 0.8522, 0.5896], ["O", 0.7543, 0.4975, 0.6729], ["Si", 0.8726, 0.4132, 0.6757], ["Si", 0.1462, 0.3294, 0.5385], ["Si", 0.7743, 0.7541, 0.7161], ["O", 0.8425, 0.9662, 0.8109], ["O", 0.2151, 0.1559, 0.8922], ["O", 0.3802, 0.3114, 0.7073], ["Al", 0.0858, 0.497, 0.7309], ["O", 0.6356, 0.038, 0.7805], ["O", 0.435, 0.8896, 0.8101], ["Al", 0.5747, 0.7827, 0.6524], ["Al", 0.5028, 0.2661, 0.6792], ["O", 0.7259, 0.5599, 0.8173], ["Si", 0.6763, 0.4869, 0.8567], ["O", 0.3532, 0.5055, 0.658], ["O", 0.7284, 0.7474, 0.474], ["Si", 0.212, 0.9776, 0.5691], ["O", 0.9094, 0.7225, 0.714], ["O", 0.2568, 0.9749, 0.5201], ["O", 0.5901, 0.7105, 0.964], ["O", 0.4119, 0.9865, 0.91], ["O", 0.5247, 0.9088, 0.6849], ["O", 0.7237, 0.0739, 0.6571], ["Si", 0.5613, 0.8225, 0.56], ["O", 0.7771, 0.308, 0.4672], ["O", 0.0197, 0.0555, 0.8494], ["O", 0.8919, 0.8638, 0.5191], ["O", 0.7026, 0.4874, 0.5945], ["O", 0.4087, 0.7674, 0.8741], ["Si", 0.4663, 0.3124, 0.8288], ["O", 0.1612, 0.2498, 0.8131], ["O", 0.4322, 0.9207, 0.4587], ["O", 0.9239, 0.7447, 0.8638], ["O", 0.0345, 0.2834, 0.5674], ["Si", 0.5338, 0.1282, 0.7608], ["Al", 0.8171, 0.8487, 0.8503], ["Si", 0.7138, 0.3498, 0.5086], ["O", 0.075, 0.9071, 0.7274], ["O", 0.1587, 0.3938, 0.9278], ["Al", 0.9563, 0.668, 0.5552], ["O", 0.7635, 0.8894, 0.7376], ["O", 0.7497, 0.4988, 0.95], ["O", 0.2471, 0.7849, 0.4751], ["Al", 0.105, 0.248, 0.9195], ["O", 0.1479, 0.6125, 0.448], ["O", 0.7761, 0.3952, 0.8781], ["O", 0.2281, 0.4172, 0.5652]]}, "structure_after_r2scan_melt": {"lattice_angstrom": [[11.336, 0.0, 0.0], [0.0, 11.336, 0.0], [0.0, 0.0, 33.428]], "sites_fractional": [["Ga", 0.0549, 0.0395, 0.4262], ["Ga", 0.2653, 0.2509, 0.4224], ["Ga", 0.0297, 0.521, 0.4252], ["Ga", 0.2194, 0.7381, 0.4219], ["Ga", 0.5254, 0.0051, 0.4284], ["Ga", 0.7435, 0.2419, 0.4228], ["Ga", 0.4767, 0.4864, 0.4217], ["Ga", 0.7963, 0.763, 0.4141], ["As", 0.1301, 0.3762, 0.3819], ["As", 0.3886, 0.117, 0.3844], ["As", 0.1246, 0.883, 0.3791], ["As", 0.3764, 0.6351, 0.3822], ["As", 0.627, 0.3805, 0.3838], ["As", 0.8897, 0.1288, 0.3843], ["As", 0.6392, 0.8752, 0.384], ["As", 0.8907, 0.6157, 0.3775], ["Ga", 0.0042, 0.2548, 0.3399], ["Ga", 0.2566, 0.0029, 0.3395], ["Ga", 0.9999, 0.7575, 0.338], ["Ga", 0.2538, 0.5017, 0.3398], ["Ga", 0.503, 0.251, 0.3403], ["Ga", 0.7576, 0.005, 0.3403], ["Ga", 0.5071, 0.7543, 0.34], ["Ga", 0.7484, 0.5023, 0.3387], ["As", 0.125, 0.125, 0.2967], ["As", 0.375, 0.375, 0.2967], ["As", 0.125, 0.625, 0.2967], ["As", 0.375, 0.875, 0.2967], ["As", 0.625, 0.125, 0.2967], ["As", 0.875, 0.375, 0.2967], ["As", 0.625, 0.625, 0.2967], ["As", 0.875, 0.875, 0.2967], ["Ga", 0.0, 0.0, 0.2544], ["Ga", 0.25, 0.25, 0.2544], ["Ga", 0.0, 0.5, 0.2544], ["Ga", 0.25, 0.75, 0.2544], ["Ga", 0.5, 0.0, 0.2544], ["Ga", 0.75, 0.25, 0.2544], ["Ga", 0.5, 0.5, 0.2544], ["Ga", 0.75, 0.75, 0.2544], ["As", 0.125, 0.375, 0.212], ["As", 0.375, 0.125, 0.212], ["As", 0.125, 0.875, 0.212], ["As", 0.375, 0.625, 0.212], ["As", 0.625, 0.375, 0.212], ["As", 0.875, 0.125, 0.212], ["As", 0.625, 0.875, 0.212], ["As", 0.875, 0.625, 0.212], ["Ga", 0.0, 0.25, 0.1696], ["Ga", 0.25, 0.0, 0.1696], ["Ga", 0.0, 0.75, 0.1696], ["Ga", 0.25, 0.5, 0.1696], ["Ga", 0.5, 0.25, 0.1696], ["Ga", 0.75, 0.0, 0.1696], ["Ga", 0.5, 0.75, 0.1696], ["Ga", 0.75, 0.5, 0.1696], ["As", 0.125, 0.125, 0.1272], ["As", 0.375, 0.375, 0.1272], ["As", 0.125, 0.625, 0.1272], ["As", 0.375, 0.875, 0.1272], ["As", 0.625, 0.125, 0.1272], ["As", 0.875, 0.375, 0.1272], ["As", 0.625, 0.625, 0.1272], ["As", 0.875, 0.875, 0.1272], ["Ga", 0.0086, 0.9933, 0.0851], ["Ga", 0.2499, 0.2485, 0.0833], ["Ga", 0.9956, 0.5043, 0.0823], ["Ga", 0.2417, 0.7577, 0.0868], ["Ga", 0.4985, 0.0057, 0.0839], ["Ga", 0.7515, 0.2434, 0.0874], ["Ga", 0.5042, 0.4985, 0.083], ["Ga", 0.7521, 0.7394, 0.0856], ["As", 0.1263, 0.3811, 0.0381], ["As", 0.3706, 0.1192, 0.0369], ["As", 0.1151, 0.8635, 0.0394], ["As", 0.3636, 0.6341, 0.046], ["As", 0.6275, 0.3509, 0.0432], ["As", 0.8761, 0.1177, 0.0441], ["As", 0.6146, 0.8628, 0.0461], ["As", 0.8512, 0.612, 0.0381], ["Ga", 0.9821, 0.2528, 0.0035], ["Ga", 0.2598, 0.9726, 0.9976], ["Ga", 0.9492, 0.7655, 0.9988], ["Ga", 0.2716, 0.4989, 0.0006], ["Ga", 0.4748, 0.2693, 0.9961], ["Ga", 0.7463, 0.9847, 0.008], ["Ga", 0.4772, 0.7572, 0.0001], ["Ga", 0.7415, 0.4484, 0.9922], ["O", 0.0133, 0.7545, 0.584], ["O", 0.5021, 0.937, 0.5552], ["O", 0.1662, 0.7606, 0.6504], ["O", 0.2825, 0.2102, 0.5171], ["Al", 0.6537, 0.0379, 0.7484], ["Al", 0.5878, 0.0651, 0.5727], ["O", 0.1736, 0.578, 0.5768], ["Si", 0.9588, 0.9334, 0.8811], ["Al", 0.1834, 0.0015, 0.7707], ["O", 0.1701, 0.1396, 0.4519], ["O", 0.5056, 0.0142, 0.6213], ["O", 0.8247, 0.2963, 0.8094], ["O", 0.4201, 0.4233, 0.0028], ["O", 0.6009, 0.6611, 0.6611], ["Si", 0.0601, 0.4859, 0.8779], ["Al", 0.9092, 0.9455, 0.795], ["Si", 0.5177, 0.5158, 0.7756], ["O", 0.6329, 0.4585, 0.9535], ["O", 0.4582, 0.0691, 0.9083], ["O", 0.6704, 0.3292, 0.572], ["Si", 0.0555, 0.7078, 0.9205], ["Al", 0.8625, 0.0549, 0.6151], ["Al", 0.7939, 0.1494, 0.6971], ["Si", 0.5444, 0.0937, 0.6603], ["Al", 0.0135, 0.3811, 0.7412], ["Si", 0.3074, 0.7854, 0.6444], ["Al", 0.9808, 0.2788, 0.5559], ["Al", 0.265, 0.3991, 0.7779], ["Al", 0.5171, 0.6099, 0.6229], ["O", 0.0432, 0.0456, 0.8853], ["Si", 0.9261, 0.3007, 0.9287], ["Al", 0.794, 0.1264, 0.8661], ["O", 0.3822, 0.7812, 0.5208], ["O", 0.2219, 0.089, 0.8119], ["O", 0.2816, 0.8785, 0.6037], ["Al", 0.506, 0.0748, 0.8562], ["O", 0.4547, 0.2975, 0.9409], ["Al", 0.5438, 0.7056, 0.9087], ["O", 0.6506, 0.1059, 0.855], ["O", 0.7835, 0.3417, 0.6393], ["O", 0.3794, 0.4985, 0.7793], ["O", 0.7052, 0.1154, 0.6081], ["O", 0.2623, 0.4659, 0.5172], ["Si", 0.6003, 0.2959, 0.7426], ["O", 0.3705, 0.3597, 0.4457], ["O", 0.8096, 0.1149, 0.7485], ["Si", 0.9063, 0.9147, 0.4849], ["O", 0.8661, 0.3466, 0.9719], ["Si", 0.2038, 0.4473, 0.5597], ["Si", 0.6902, 0.6108, 0.8372], ["O", 0.5761, 0.5793, 0.5722], ["Al", 0.1742, 0.0977, 0.5046], ["Si", 0.8849, 0.1908, 0.784], ["O", 0.4939, 0.5355, 0.4731], ["O", 0.0769, 0.1426, 0.547], ["Si", 0.2859, 0.6036, 0.9053], ["O", 0.3653, 0.8608, 0.6797], ["O", 0.0242, 0.6657, 0.9655], ["O", 0.1989, 0.7138, 0.9165], ["Si", 0.6828, 0.7845, 0.7734], ["O", 0.4945, 0.4511, 0.6255], ["O", 0.1533, 0.7588, 0.5271], ["O", 0.9152, 0.4749, 0.7684], ["Si", 0.7518, 0.2566, 0.6013], ["Al", 0.3796, 0.2081, 0.9051], ["O", 0.4513, 0.1521, 0.5671], ["O", 0.0035, 0.6151, 0.8878], ["Si", 0.8862, 0.4918, 0.5061], ["Al", 0.4808, 0.4856, 0.9567], ["O", 0.0394, 0.9585, 0.7687], ["O", 0.319, 0.5254, 0.9462], ["O", 0.6035, 0.3991, 0.7743], ["Al", 0.7389, 0.9154, 0.9324], ["O", 0.2495, 0.8505, 0.4599], ["O", 0.3177, 0.8918, 0.766], ["O", 0.7836, 0.5046, 0.8365], ["O", 0.4593, 0.9556, 0.8282], ["O", 0.1605, 0.4128, 0.7412], ["O", 0.5496, 0.2288, 0.644], ["O", 0.0913, 0.2141, 0.6235], ["O", 0.9859, 0.5863, 0.5268], ["Si", 0.0812, 0.6591, 0.5509], ["Al", 0.3693, 0.9644, 0.7166], ["O", 0.4348, 0.0926, 0.6919], ["Si", 0.8721, 0.8076, 0.5722], ["O", 0.7863, 0.6982, 0.5745], ["O", 0.6257, 0.1254, 0.4461], ["O", 0.8282, 0.8711, 0.9752], ["Al", 0.1209, 0.8471, 0.6117], ["O", 0.3157, 0.2851, 0.6693], ["Al", 0.6828, 0.6513, 0.5393], ["O", 0.4994, 0.9387, 0.4759], ["O", 0.4032, 0.1983, 0.8497], ["O", 0.4105, 0.6511, 0.8883], ["O", 0.4868, 0.3231, 0.7128], ["O", 0.2986, 0.3444, 0.5854], ["O", 0.1711, 0.0128, 0.9576], ["O", 0.6621, 0.6553, 0.8816], ["Si", 0.506, 0.8533, 0.5141], ["O", 0.4095, 0.8966, 0.9757], ["O", 0.0182, 0.4029, 0.915], ["O", 0.6582, 0.062, 0.6917], ["O", 0.0046, 0.4324, 0.8379], ["O", 0.795, 0.9983, 0.4765], ["O", 0.2277, 0.3338, 0.8242], ["O", 0.5685, 0.5766, 0.8155], ["O", 0.0897, 0.3733, 0.5668], ["Al", 0.3918, 0.4393, 0.4924], ["O", 0.5925, 0.1713, 0.7631], ["O", 0.8898, 0.3682, 0.5301], ["O", 0.9888, 0.8305, 0.9133], ["O", 0.6543, 0.0216, 0.9617], ["O", 0.2622, 0.1083, 0.6013], ["Al", 0.2381, 0.2547, 0.6268], ["O", 0.0285, 0.9921, 0.4798], ["O", 0.7453, 0.5192, 0.6951], ["O", 0.8345, 0.9116, 0.6011], ["O", 0.7461, 0.9188, 0.774], ["O", 0.0529, 0.9861, 0.6056], ["O", 0.7226, 0.2952, 0.7109], ["Si", 0.8048, 0.3958, 0.6839], ["Si", 0.3726, 0.2554, 0.5494], ["Si", 0.6499, 0.6231, 0.704], ["O", 0.8755, 0.0896, 0.8196], ["O", 0.2324, 0.2101, 0.91], ["O", 0.3426, 0.252, 0.7693], ["Al", 0.4644, 0.3427, 0.6614], ["O", 0.5433, 0.7857, 0.7837], ["O", 0.5441, 0.5763, 0.7323], ["Al", 0.372, 0.9963, 0.5836], ["Al", 0.3412, 0.2029, 0.7188], ["O", 0.7464, 0.7143, 0.8083], ["Si", 0.8811, 0.432, 0.8125], ["O", 0.8797, 0.1993, 0.5863], ["O", 0.9009, 0.8123, 0.4508], ["Si", 0.1167, 0.1053, 0.5938], ["O", 0.8878, 0.1028, 0.6626], ["O", 0.2501, 0.9749, 0.5284], ["O", 0.5954, 0.8513, 0.9191], ["O", 0.203, 0.5138, 0.8788], ["O", 0.3845, 0.6815, 0.6267], ["O", 0.6171, 0.7695, 0.5161], ["Si", 0.2576, 0.8395, 0.5074], ["O", 0.7908, 0.2315, 0.4749], ["O", 0.9996, 0.2356, 0.7616], ["O", 0.6642, 0.1034, 0.5292], ["O", 0.7574, 0.5541, 0.5092], ["O", 0.938, 0.8745, 0.8389], ["Si", 0.2922, 0.2108, 0.8162], ["O", 0.8244, 0.9863, 0.8957], ["O", 0.1419, 0.6182, 0.4424], ["O", 0.8434, 0.2417, 0.8963], ["O", 0.9378, 0.372, 0.694], ["Si", 0.4507, 0.8942, 0.7856], ["Al", 0.5109, 0.9681, 0.9433], ["Si", 0.7169, 0.1146, 0.4857], ["O", 0.2528, 0.0705, 0.7278], ["O", 0.0136, 0.2018, 0.9515], ["Al", 0.5569, 0.4264, 0.5738], ["O", 0.7082, 0.7331, 0.7285], ["O", 0.5142, 0.6554, 0.9585], ["O", 0.9, 0.8617, 0.529], ["Al", 0.125, 0.1129, 0.9233], ["O", 0.9215, 0.4677, 0.4601], ["O", 0.5077, 0.969, 0.7476], ["O", 0.4634, 0.3623, 0.5349]]}, "structure_after_r2scan": {"lattice_angstrom": [[11.336, 0.0, 0.0], [0.0, 11.336, 0.0], [0.0, 0.0, 33.428]], "sites_fractional": [["Ga", 0.0535, 0.0433, 0.4257], ["Ga", 0.265, 0.2649, 0.424], ["Ga", 0.0204, 0.5265, 0.4283], ["Ga", 0.219, 0.7385, 0.4235], ["Ga", 0.5244, 0.0184, 0.4294], ["Ga", 0.7495, 0.2497, 0.4231], ["Ga", 0.4818, 0.4911, 0.4184], ["Ga", 0.7823, 0.7676, 0.4154], ["As", 0.1249, 0.38, 0.3841], ["As", 0.3834, 0.1239, 0.3847], ["As", 0.1245, 0.8845, 0.3806], ["As", 0.3691, 0.6337, 0.3811], ["As", 0.6288, 0.3788, 0.382], ["As", 0.8882, 0.1309, 0.3841], ["As", 0.6278, 0.8801, 0.3839], ["As", 0.8839, 0.6197, 0.3793], ["Ga", 0.0048, 0.2556, 0.3398], ["Ga", 0.2554, 0.0025, 0.3398], ["Ga", 0.0015, 0.7559, 0.3385], ["Ga", 0.2496, 0.5015, 0.34], ["Ga", 0.5023, 0.2493, 0.3401], ["Ga", 0.7577, 0.0043, 0.3407], ["Ga", 0.5012, 0.7513, 0.34], ["Ga", 0.7517, 0.5017, 0.3384], ["As", 0.125, 0.125, 0.2967], ["As", 0.375, 0.375, 0.2967], ["As", 0.125, 0.625, 0.2967], ["As", 0.375, 0.875, 0.2967], ["As", 0.625, 0.125, 0.2967], ["As", 0.875, 0.375, 0.2967], ["As", 0.625, 0.625, 0.2967], ["As", 0.875, 0.875, 0.2967], ["Ga", 0.0, 0.0, 0.2544], ["Ga", 0.25, 0.25, 0.2544], ["Ga", 0.0, 0.5, 0.2544], ["Ga", 0.25, 0.75, 0.2544], ["Ga", 0.5, 0.0, 0.2544], ["Ga", 0.75, 0.25, 0.2544], ["Ga", 0.5, 0.5, 0.2544], ["Ga", 0.75, 0.75, 0.2544], ["As", 0.125, 0.375, 0.212], ["As", 0.375, 0.125, 0.212], ["As", 0.125, 0.875, 0.212], ["As", 0.375, 0.625, 0.212], ["As", 0.625, 0.375, 0.212], ["As", 0.875, 0.125, 0.212], ["As", 0.625, 0.875, 0.212], ["As", 0.875, 0.625, 0.212], ["Ga", 0.0, 0.25, 0.1696], ["Ga", 0.25, 0.0, 0.1696], ["Ga", 0.0, 0.75, 0.1696], ["Ga", 0.25, 0.5, 0.1696], ["Ga", 0.5, 0.25, 0.1696], ["Ga", 0.75, 0.0, 0.1696], ["Ga", 0.5, 0.75, 0.1696], ["Ga", 0.75, 0.5, 0.1696], ["As", 0.125, 0.125, 0.1272], ["As", 0.375, 0.375, 0.1272], ["As", 0.125, 0.625, 0.1272], ["As", 0.375, 0.875, 0.1272], ["As", 0.625, 0.125, 0.1272], ["As", 0.875, 0.375, 0.1272], ["As", 0.625, 0.625, 0.1272], ["As", 0.875, 0.875, 0.1272], ["Ga", 0.0077, 0.995, 0.0849], ["Ga", 0.2501, 0.2496, 0.083], ["Ga", 0.996, 0.5053, 0.0819], ["Ga", 0.2384, 0.7578, 0.0862], ["Ga", 0.4977, 0.0025, 0.0845], ["Ga", 0.7547, 0.2439, 0.0869], ["Ga", 0.5035, 0.4974, 0.0826], ["Ga", 0.7523, 0.7402, 0.0854], ["As", 0.1264, 0.3785, 0.038], ["As", 0.3718, 0.1203, 0.0381], ["As", 0.118, 0.8694, 0.0391], ["As", 0.3662, 0.6378, 0.0461], ["As", 0.6328, 0.3565, 0.0436], ["As", 0.8746, 0.1162, 0.0439], ["As", 0.6166, 0.8605, 0.0465], ["As", 0.8551, 0.6119, 0.0372], ["Ga", 0.9847, 0.2529, 0.0037], ["Ga", 0.2703, 0.9692, 0.9967], ["Ga", 0.955, 0.7668, 0.9996], ["Ga", 0.2761, 0.4961, 0.0009], ["Ga", 0.4795, 0.269, 0.9983], ["Ga", 0.7482, 0.9785, 0.0087], ["Ga", 0.4824, 0.7538, 0.0001], ["Ga", 0.7487, 0.4515, 0.9914], ["O", 0.0143, 0.7734, 0.5874], ["O", 0.4969, 0.9704, 0.5574], ["O", 0.169, 0.7858, 0.6522], ["O", 0.3015, 0.2207, 0.5134], ["Al", 0.6559, 0.0539, 0.7492], ["Al", 0.59, 0.0956, 0.5747], ["O", 0.1519, 0.5738, 0.5771], ["Si", 0.9702, 0.9357, 0.8811], ["Al", 0.1801, 0.0146, 0.7714], ["O", 0.1658, 0.1502, 0.4515], ["O", 0.5071, 0.0343, 0.6258], ["O", 0.8395, 0.3147, 0.8026], ["O", 0.4247, 0.4244, 0.0043], ["O", 0.6146, 0.6681, 0.6596], ["Si", 0.0729, 0.4868, 0.8802], ["Al", 0.9099, 0.953, 0.7955], ["Si", 0.5318, 0.5279, 0.7747], ["O", 0.6422, 0.4582, 0.9525], ["O", 0.4629, 0.0689, 0.9102], ["O", 0.6696, 0.3463, 0.5736], ["Si", 0.0689, 0.7107, 0.9206], ["Al", 0.8643, 0.0755, 0.614], ["Al", 0.7946, 0.1589, 0.6963], ["Si", 0.5392, 0.1162, 0.6645], ["Al", 0.042, 0.3669, 0.7379], ["Si", 0.31, 0.8086, 0.6466], ["Al", 0.9872, 0.3003, 0.5512], ["Al", 0.292, 0.3946, 0.7765], ["Al", 0.5154, 0.626, 0.6236], ["O", 0.0522, 0.0488, 0.8847], ["Si", 0.9362, 0.3012, 0.9285], ["Al", 0.8026, 0.127, 0.867], ["O", 0.3864, 0.8016, 0.524], ["O", 0.2294, 0.0959, 0.8124], ["O", 0.2839, 0.9025, 0.6065], ["Al", 0.5127, 0.0791, 0.8581], ["O", 0.4637, 0.3034, 0.9424], ["Al", 0.5589, 0.6959, 0.9092], ["O", 0.6573, 0.112, 0.8576], ["O", 0.795, 0.3635, 0.6378], ["O", 0.3931, 0.5053, 0.7773], ["O", 0.7117, 0.1403, 0.6075], ["O", 0.2899, 0.5168, 0.5174], ["Si", 0.6086, 0.315, 0.7402], ["O", 0.3692, 0.3766, 0.4463], ["O", 0.8159, 0.1247, 0.7471], ["Si", 0.8959, 0.9197, 0.4847], ["O", 0.8726, 0.3476, 0.9715], ["Si", 0.2055, 0.4654, 0.5504], ["Si", 0.7062, 0.6207, 0.8353], ["O", 0.5735, 0.5996, 0.5733], ["Al", 0.186, 0.1155, 0.5034], ["Si", 0.8926, 0.1973, 0.7819], ["O", 0.5098, 0.5497, 0.4676], ["O", 0.0783, 0.1553, 0.5428], ["Si", 0.2974, 0.6016, 0.9057], ["O", 0.3684, 0.8806, 0.6824], ["O", 0.0372, 0.6736, 0.9656], ["O", 0.2127, 0.7135, 0.9164], ["Si", 0.6852, 0.7979, 0.7724], ["O", 0.4902, 0.4653, 0.6243], ["O", 0.1624, 0.7679, 0.532], ["O", 0.9759, 0.4748, 0.7683], ["Si", 0.7628, 0.2793, 0.5999], ["Al", 0.3854, 0.2115, 0.9084], ["O", 0.4549, 0.1842, 0.5735], ["O", 0.0168, 0.6164, 0.8888], ["Si", 0.8808, 0.5168, 0.511], ["Al", 0.4899, 0.4781, 0.9574], ["O", 0.0374, 0.965, 0.7687], ["O", 0.3302, 0.5246, 0.9468], ["O", 0.6224, 0.4157, 0.7729], ["Al", 0.7465, 0.9144, 0.9322], ["O", 0.2512, 0.8477, 0.4617], ["O", 0.3184, 0.9096, 0.7669], ["O", 0.8093, 0.5252, 0.8285], ["O", 0.4649, 0.964, 0.829], ["O", 0.2016, 0.3579, 0.7339], ["O", 0.5591, 0.2466, 0.6475], ["O", 0.093, 0.2563, 0.6117], ["O", 0.9767, 0.6191, 0.5272], ["Si", 0.0765, 0.6765, 0.5536], ["Al", 0.3671, 0.9886, 0.7186], ["O", 0.4247, 0.1204, 0.694], ["Si", 0.8731, 0.8248, 0.5741], ["O", 0.7857, 0.7181, 0.5774], ["O", 0.6273, 0.1393, 0.4461], ["O", 0.8331, 0.8677, 0.9747], ["Al", 0.1211, 0.8718, 0.6128], ["O", 0.3163, 0.3054, 0.6655], ["Al", 0.681, 0.6743, 0.5421], ["O", 0.4947, 0.9571, 0.4778], ["O", 0.4097, 0.2011, 0.8523], ["O", 0.423, 0.6449, 0.889], ["O", 0.4977, 0.3554, 0.7127], ["O", 0.2934, 0.3634, 0.5788], ["O", 0.1798, 0.0033, 0.9562], ["O", 0.6802, 0.6527, 0.8811], ["Si", 0.5055, 0.8795, 0.5178], ["O", 0.4181, 0.8953, 0.9762], ["O", 0.0302, 0.4016, 0.9167], ["O", 0.6566, 0.0764, 0.6925], ["O", 0.0148, 0.4296, 0.8415], ["O", 0.7815, 0.0019, 0.4791], ["O", 0.2404, 0.3385, 0.8218], ["O", 0.58, 0.5869, 0.8154], ["O", 0.1078, 0.3795, 0.5349], ["Al", 0.4057, 0.4635, 0.49], ["O", 0.6051, 0.1922, 0.7622], ["O", 0.8838, 0.4075, 0.5421], ["O", 0.0064, 0.8357, 0.9128], ["O", 0.661, 0.019, 0.962], ["O", 0.2596, 0.1286, 0.6001], ["Al", 0.2424, 0.2799, 0.6217], ["O", 0.0156, 0.9948, 0.4764], ["O", 0.7644, 0.5334, 0.6959], ["O", 0.8376, 0.9319, 0.602], ["O", 0.7443, 0.9327, 0.7735], ["O", 0.0541, 0.0129, 0.6066], ["O", 0.7331, 0.3081, 0.7088], ["Si", 0.8188, 0.408, 0.6836], ["Si", 0.3818, 0.2752, 0.547], ["Si", 0.6636, 0.6363, 0.7028], ["O", 0.8804, 0.0992, 0.8187], ["O", 0.2385, 0.212, 0.9137], ["O", 0.364, 0.2468, 0.7706], ["Al", 0.4671, 0.3588, 0.6619], ["O", 0.5434, 0.7972, 0.7817], ["O", 0.558, 0.594, 0.7322], ["Al", 0.3805, 0.02, 0.5912], ["Al", 0.306, 0.2274, 0.7187], ["O", 0.7517, 0.7334, 0.8086], ["Si", 0.9091, 0.4418, 0.8091], ["O", 0.8871, 0.2157, 0.5824], ["O", 0.8836, 0.8137, 0.4527], ["Si", 0.1164, 0.1293, 0.5894], ["O", 0.8924, 0.1223, 0.6614], ["O", 0.2419, 0.9861, 0.5252], ["O", 0.6043, 0.8489, 0.9189], ["O", 0.2153, 0.5104, 0.8799], ["O", 0.3859, 0.7014, 0.6297], ["O", 0.6201, 0.7995, 0.5209], ["Si", 0.2592, 0.85, 0.5092], ["O", 0.7986, 0.2387, 0.4758], ["O", 0.0143, 0.2296, 0.7611], ["O", 0.6572, 0.1254, 0.5295], ["O", 0.7524, 0.5769, 0.5107], ["O", 0.9421, 0.8777, 0.8389], ["Si", 0.3051, 0.213, 0.8165], ["O", 0.8349, 0.9873, 0.8962], ["O", 0.1357, 0.6211, 0.4448], ["O", 0.855, 0.2456, 0.8949], ["O", 0.952, 0.3804, 0.6949], ["Si", 0.4533, 0.9089, 0.7857], ["Al", 0.5202, 0.9651, 0.9433], ["Si", 0.7153, 0.1263, 0.4868], ["O", 0.238, 0.0843, 0.7268], ["O", 0.0162, 0.1966, 0.9512], ["Al", 0.5583, 0.4453, 0.5743], ["O", 0.7189, 0.7469, 0.7283], ["O", 0.5266, 0.6504, 0.9599], ["O", 0.9027, 0.8712, 0.5297], ["Al", 0.1322, 0.1108, 0.9243], ["O", 0.9228, 0.4751, 0.467], ["O", 0.5104, 0.9878, 0.7489], ["O", 0.471, 0.3819, 0.5328]]}, "definitions": "The barrier for holes is the channel's valence edge less the insulator's, and that for electrons is the insulator's conduction edge less the channel's. By our own rule, the glass's valence edge passes over one filled level for every 20 anions, which in oxides usually puts it 0.2 to 0.7 eV under the highest, and with nitrogen can put it further. Its conduction edge passes over up to as many empty levels that are spread over fewer than ten atoms.", "run_times": ["r²SCAN and HSE06 on the channel's crystal in our DFT code (8 atoms): 46 s on 16 vCPUs (Intel Xeon).", "melt, quench and vibrations of the glass with PET-MAD, 6 runs (121 atoms): 1,973 to 2,787 s each on 4 vCPUs (AMD EPYC).", "r²SCAN relaxation of the glass in our DFT code, 6 runs (121 atoms): 88 to 274 s each on 16 vCPUs (AMD EPYC).", "levels of the glass in our DFT code, once with HSE06 and twice with dielectric-dependent PBE0, 6 runs (121 atoms): 221 to 248 s each on 16 vCPUs (AMD EPYC).", "melt and quench of the insulator on the channel with PET-MAD, 4 runs (254 atoms): 781 to 1,209 s each on 16 vCPUs (AMD EPYC, Intel Xeon).", "r²SCAN dynamics of the stack in our DFT code, 156 runs (254 atoms): 818 to 4,839 s each on 16 vCPUs (AMD EPYC, Intel Xeon).", "r²SCAN relaxation of the stack in our DFT code, 8 runs (254 atoms): 208 to 710 s each on 16 vCPUs (AMD EPYC, Intel Xeon)."]}